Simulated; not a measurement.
{"material": "amorphous SiO₂/largely crystalline HfO₂ with an oxide layer of 75% Sr and 25% Nd", "family": "dipole layers between amorphous silica and largely crystalline hafnia", "design": {"dopant": "Nd", "codopant": "Sr", "share": 75}, "added_cations_1e14_per_cm2": {"Nd": 1.81, "Sr": 5.44}, "method": "Learned potentials made this structure. NEP89 quenched the two films, and PET-MAD relaxed them, and then, with every mass set to 25 u, melted the middle of the stack at 5000 K, held it at 3200 K for 4.5 ps, cooled it to 1400 K in 9 ps and then to 100 K, and relaxed it. r²SCAN in our DFT code at 500 eV (PAW, Γ point, dipole correction) then relaxed it for up to 12 steps, towards 0.12 eV/Å. Atoms tagged 0 stayed where the potentials put them, and those tagged 2 moved as one body. The undoped stacks' and crystalline oxides' values were calculated beforehand in our DFT code, with the same PAW files. A threshold shift is the vacuum step of a blank, which is the same stack with a layer of HfO₂, less this stack's. The learned potential is poor for open 4f shells, so it melted La in place of Nd, and only the DFT relaxation tells the two apart. There Nd is trivalent, with its 4f electrons held in the core, so their levels are left out of the gap.", "check_against_measurements": "This method missed its check: for six elements, differences between mean shifts were 0.32 V off, where 0.25 was allowed and predicting no change gives 0.44. That supports a large change's direction, and not its size. The other quantities are unchecked. No measured shift was compared for Nd. Measured with Sr alone, in other stacks: the most negative of five caps of unknown dose (Kirsch et al., Applied Physics Letters, 2008), whose shifts were 0.25 to 0.6 V in size (Sivasubramani et al., VLSI Symposium 2007).", "limits": "There is no silicon channel, gate metal or fixed charge, and the layer was put at the interface by hand. The potentials have no explicit long-range electrostatics. PET-MAD's energies favour large dipoles more than r²SCAN's do, so it probably exaggerates differences between layers. The slab's free faces can set its gap. The melt's height is fixed by an assumed volume for each oxide, which the added thickness mostly repeats.", "note": "This is one small glass. Its step scatters from glass to glass by 0.6 to 1.2 V, depending on the layer, so only the mean of many is a prediction. A state's shares are as our DFT code divides it among the atoms, and another division would give other shares.", "caution": "Some of these results are doubtful; see the notes after them.", "zero_of_the_shifts": "The blank only adds HfO₂ to HfO₂, which should shift nothing, yet its vacuum step lies 0.26 ± 0.05 V from that of the stack with no layer, for an unknown cause. So the zero of these shifts is unsure by about that much, and those from the blank were mostly more negative than the measured ones.", "threshold_shift_of_all_cells_V": {"mean": -0.955, "standard_error": 0.083, "cells": 128, "mean_from_the_stack_with_no_layer": -0.69}, "r2SCAN": {"vacuum_step_hafnia_less_silica_eV": -0.653, "slab_gap_eV": 4.424, "highest_filled_state_shares": {"O": 0.94, "Si": 0.0, "Hf": 0.05, "Sr": 0.0, "Nd": 0.01}, "lowest_empty_state_shares": {"O": 0.44, "Si": 0.02, "Hf": 0.52, "Sr": 0.01, "Nd": 0.01}, "threshold_shift_V": -0.45, "largest_force_left_eV_per_angstrom": 0.135, "dopants": {"Nd": {"effective_coordination_number": 5.6, "oxygen_bond_angstrom": 2.413, "share_of_its_oxygens_on_Si": 0.5, "share_of_its_oxygens_on_Hf": 0.58}, "Sr": {"effective_coordination_number": 5.53, "oxygen_bond_angstrom": 2.556, "share_of_its_oxygens_on_Si": 0.72, "share_of_its_oxygens_on_Hf": 0.28}}, "Si_O_Si_bridges": 42, "oxygens_on_one_Si": 12, "O_O_bonds": 0}, "structure_from_the_learned_potentials": {"cell_angstrom": [10.5, 10.5, 29.0], "elements": "O Si O Si O O Si Si O Si O Si O O O O Si O O O O Si Si O O O Si O O O O O Si O O O O Si O O O O Si O O Si Si Si O O O Si O O Si O O O O O O Si Si O O O O O Si Si Si Si O O O O O Hf O Hf O Hf O O O O Hf O O O Hf O O O Hf Hf O O O O O Hf O O O Hf O O O O O Hf Hf Hf Hf Hf Hf O O Hf O O O O Hf Hf O Hf O O Hf O Hf O O O O Hf Hf Hf O O O O Sr Sr O O O O Sr Sr Sr O O O O O Sr Nd Nd", "tags": "11000111100000111010100001100110101010001001010000001100100111111111110012121112111122121221121111122122122212211212212221221212222211112212121111111111111111111", "positions_angstrom": [[1.742, 5.924, 15.109], [6.806, 0.233, 13.11], [5.775, 4.204, 5.519], [0.482, 7.724, 6.162], [7.397, 4.171, 7.529], [2.516, 0.807, 9.634], [4.821, 8.84, 11.606], [1.978, 9.137, 12.512], [9.432, 2.592, 13.834], [7.151, 4.893, 6.082], [1.87, 5.605, 8.397], [2.647, 4.184, 8.408], [4.549, 8.046, 6.42], [10.038, 4.964, 7.393], [7.059, 2.52, 9.608], [6.457, 5.235, 10.518], [6.175, 6.641, 9.917], [0.224, 9.252, 5.618], [7.466, 7.757, 9.823], [6.677, 8.81, 7.533], [6.166, 9.413, 12.292], [1.114, 0.074, 6.07], [10.056, 5.0, 5.762], [2.691, 8.866, 8.323], [0.391, 0.531, 7.438], [1.189, 5.471, 12.336], [3.253, 1.983, 10.522], [0.072, 7.45, 7.738], [1.223, 1.496, 5.289], [10.321, 5.793, 9.981], [2.741, 2.142, 12.008], [8.544, 4.627, 5.258], [2.782, 9.695, 9.708], [0.797, 4.043, 5.282], [3.633, 9.187, 12.707], [3.434, 2.932, 5.573], [6.892, 10.351, 9.74], [5.918, 7.465, 7.051], [4.088, 4.281, 7.672], [10.306, 6.548, 5.28], [4.858, 1.726, 10.456], [8.363, 1.619, 7.624], [0.286, 5.98, 8.418], [9.318, 4.595, 12.219], [2.669, 10.062, 6.124], [8.685, 3.97, 13.605], [9.507, 0.617, 8.246], [7.537, 9.067, 8.878], [5.611, 6.534, 8.343], [2.092, 7.518, 6.11], [8.942, 9.605, 8.351], [4.738, 3.371, 6.476], [8.269, 10.229, 13.567], [9.831, 0.998, 9.806], [7.131, 2.637, 8.013], [1.788, 3.089, 7.535], [6.996, 4.114, 13.56], [5.706, 2.26, 7.246], [6.842, 6.506, 6.114], [5.848, 4.363, 15.974], [4.304, 9.588, 10.26], [6.422, 1.279, 10.398], [6.898, 5.066, 14.95], [5.117, 7.346, 11.032], [2.907, 3.487, 9.861], [0.973, 10.308, 12.967], [6.391, 6.576, 14.808], [1.786, 9.02, 10.844], [2.078, 6.206, 13.531], [10.214, 5.89, 11.65], [1.808, 2.898, 5.898], [3.081, 8.616, 6.758], [0.105, 0.139, 18.055], [1.992, 8.959, 23.738], [8.96, 2.622, 19.954], [5.492, 8.956, 23.734], [5.607, 5.247, 20.045], [0.182, 6.574, 19.592], [3.322, 8.141, 18.541], [3.743, 2.559, 23.3], [3.788, 0.256, 18.014], [3.716, 1.432, 19.648], [2.577, 2.51, 16.388], [4.901, 8.965, 16.374], [3.745, 4.029, 21.909], [7.244, 4.027, 21.918], [5.743, 4.347, 18.037], [2.001, 6.516, 23.683], [5.476, 7.896, 19.967], [0.242, 4.032, 21.922], [7.242, 2.554, 23.305], [5.268, 6.438, 17.858], [5.446, 0.165, 20.061], [8.992, 6.515, 23.69], [3.915, 6.455, 19.511], [0.152, 1.464, 19.564], [7.159, 8.207, 17.996], [9.222, 9.033, 16.347], [2.051, 2.628, 19.385], [1.996, 3.707, 23.73], [7.246, 1.302, 21.719], [5.369, 9.2, 18.389], [3.75, 6.557, 21.724], [0.235, 1.306, 21.724], [2.003, 5.768, 20.064], [5.495, 5.146, 22.206], [0.24, 9.277, 21.924], [7.245, 6.555, 21.728], [10.47, 2.735, 17.867], [3.741, 9.277, 21.918], [8.99, 3.706, 23.738], [9.004, 4.013, 18.504], [1.837, 3.706, 17.686], [3.744, 7.808, 23.311], [1.895, 9.55, 18.054], [0.242, 7.81, 23.318], [8.992, 5.147, 22.214], [1.938, 0.098, 20.002], [5.494, 1.263, 23.67], [7.242, 7.807, 23.314], [3.741, 1.302, 21.718], [8.96, 0.138, 20.034], [7.244, 9.274, 21.92], [5.494, 6.513, 23.684], [8.894, 9.343, 18.313], [0.241, 2.559, 23.308], [5.233, 2.648, 19.235], [5.493, 10.391, 22.201], [0.244, 6.558, 21.732], [8.99, 8.958, 23.742], [1.991, 10.394, 22.207], [5.49, 3.705, 23.731], [7.161, 6.791, 19.51], [7.15, 0.123, 18.082], [0.572, 8.018, 18.246], [9.067, 5.319, 20.097], [1.99, 1.267, 23.675], [8.991, 10.394, 22.208], [7.151, 1.512, 19.517], [1.995, 5.148, 22.208], [5.85, 0.552, 14.352], [8.988, 1.264, 23.681], [8.965, 7.823, 19.7], [7.572, 5.424, 18.018], [9.413, 9.439, 11.458], [7.082, 8.849, 15.358], [7.344, 2.937, 18.017], [6.956, 1.362, 11.929], [3.541, 4.778, 18.047], [1.98, 9.836, 16.106], [10.262, 0.453, 15.169], [10.248, 6.836, 15.995], [0.296, 2.268, 11.682], [8.606, 4.97, 15.018], [3.661, 5.937, 13.433], [0.186, 5.281, 17.949], [1.647, 7.794, 13.351], [9.652, 7.261, 12.15], [4.945, 4.394, 12.04], [3.798, 0.617, 15.582], [4.166, 6.698, 15.861]]}, "structure_after_r2SCAN": {"cell_angstrom": [10.5, 10.5, 29.0], "elements": "O Si O Si O O Si Si O Si O Si O O O O Si O O O O Si Si O O O Si O O O O O Si O O O O Si O O O O Si O O Si Si Si O O O Si O O Si O O O O O O Si Si O O O O O Si Si Si Si O O O O O Hf O Hf O Hf O O O O Hf O O O Hf O O O Hf Hf O O O O O Hf O O O Hf O O O O O Hf Hf Hf Hf Hf Hf O O Hf O O O O Hf Hf O Hf O O Hf O Hf O O O O Hf Hf Hf O O O O Sr Sr O O O O Sr Sr Sr O O O O O Sr Nd Nd", "tags": "11000111100000111010100001100110101010001001010000001100100111111111110012121112111122121221121111122122122212211212212221221212222211112212121111111111111111111", "positions_angstrom": [[1.882, 5.297, 14.72], [6.786, 0.196, 12.932], [5.775, 4.204, 5.519], [0.482, 7.724, 6.162], [7.397, 4.171, 7.529], [2.343, 0.694, 9.689], [4.819, 8.744, 11.554], [1.998, 8.781, 12.461], [9.604, 2.372, 13.565], [7.151, 4.893, 6.082], [1.87, 5.605, 8.397], [2.647, 4.184, 8.408], [4.549, 8.046, 6.42], [10.038, 4.964, 7.393], [7.062, 2.51, 9.607], [6.574, 5.22, 10.472], [6.214, 6.608, 9.894], [0.224, 9.252, 5.618], [7.499, 7.754, 9.816], [6.677, 8.81, 7.533], [6.169, 9.287, 12.224], [1.114, 0.074, 6.07], [10.056, 5.0, 5.762], [2.691, 8.866, 8.323], [0.391, 0.531, 7.438], [1.169, 5.11, 12.02], [3.251, 1.88, 10.387], [0.072, 7.45, 7.738], [1.223, 1.496, 5.289], [10.223, 5.891, 9.923], [3.015, 1.984, 11.939], [8.544, 4.627, 5.258], [2.747, 9.609, 9.735], [0.797, 4.043, 5.282], [3.639, 8.975, 12.708], [3.434, 2.932, 5.573], [6.855, 10.325, 9.686], [5.918, 7.465, 7.051], [4.088, 4.281, 7.672], [10.306, 6.548, 5.28], [4.78, 1.677, 9.937], [8.363, 1.619, 7.624], [0.286, 5.98, 8.418], [9.308, 4.322, 11.905], [2.669, 10.062, 6.124], [8.747, 3.666, 13.301], [9.507, 0.617, 8.246], [7.537, 9.067, 8.878], [5.611, 6.534, 8.343], [2.092, 7.518, 6.11], [8.942, 9.605, 8.351], [4.738, 3.371, 6.476], [8.309, 10.27, 13.148], [9.825, 0.956, 9.802], [7.131, 2.637, 8.013], [1.788, 3.089, 7.535], [7.093, 3.703, 13.182], [5.706, 2.26, 7.246], [6.842, 6.506, 6.114], [5.701, 4.028, 15.316], [4.263, 9.62, 10.308], [6.304, 1.239, 10.236], [6.896, 4.748, 14.492], [5.089, 7.304, 10.905], [2.817, 3.407, 9.835], [0.994, 9.96, 12.843], [6.385, 6.227, 14.221], [1.839, 8.729, 10.786], [2.169, 5.718, 13.169], [10.168, 5.678, 11.553], [1.808, 2.898, 5.898], [3.081, 8.616, 6.758], [0.123, -0.312, 17.359], [1.967, 8.473, 22.968], [8.952, 2.152, 19.124], [5.468, 8.471, 22.963], [5.565, 4.756, 19.319], [0.136, 6.057, 18.829], [3.292, 7.613, 17.76], [3.718, 2.074, 22.53], [3.745, -0.196, 17.277], [3.669, 0.995, 18.898], [2.416, 2.006, 15.535], [4.896, 8.506, 15.688], [3.72, 3.543, 21.139], [7.22, 3.542, 21.148], [5.693, 3.854, 17.355], [1.976, 6.03, 22.912], [5.436, 7.447, 19.251], [0.217, 3.546, 21.151], [7.217, 2.069, 22.534], [5.301, 5.978, 17.235], [5.414, -0.294, 19.299], [8.967, 6.029, 22.919], [3.87, 5.978, 18.792], [0.162, 1.05, 18.798], [7.152, 7.749, 17.279], [9.229, 8.673, 15.679], [2.029, 2.178, 18.5], [1.971, 3.222, 22.959], [7.222, 0.817, 20.948], [5.379, 8.757, 17.685], [3.726, 6.072, 20.953], [0.21, 0.82, 20.953], [1.967, 5.266, 19.298], [5.47, 4.661, 21.436], [0.215, 8.792, 21.154], [7.221, 6.07, 20.957], [10.44, 2.264, 17.005], [3.716, 8.791, 21.147], [8.966, 3.221, 22.967], [8.974, 3.55, 17.665], [1.789, 3.32, 16.786], [3.719, 7.323, 22.54], [1.896, 9.05, 17.378], [0.217, 7.325, 22.547], [8.968, 4.662, 21.443], [1.94, -0.347, 19.27], [5.469, 0.778, 22.9], [7.218, 7.322, 22.544], [3.717, 0.817, 20.948], [8.952, -0.33, 19.287], [7.22, 8.789, 21.149], [5.469, 6.027, 22.913], [8.912, 8.842, 17.65], [0.216, 2.074, 22.538], [5.219, 2.172, 18.524], [5.469, 9.905, 21.43], [0.22, 6.072, 20.962], [8.966, 8.473, 22.972], [1.966, 9.909, 21.436], [5.465, 3.22, 22.96], [7.1, 6.313, 18.76], [7.146, -0.353, 17.353], [0.502, 7.586, 17.573], [9.053, 4.792, 19.315], [1.966, 0.782, 22.904], [8.966, 9.909, 21.437], [7.134, 1.044, 18.746], [1.971, 4.662, 21.437], [5.911, 0.417, 14.231], [8.964, 0.779, 22.91], [8.923, 7.298, 18.987], [7.511, 4.937, 17.277], [9.524, 9.186, 11.347], [7.105, 8.471, 14.74], [7.298, 2.452, 17.223], [6.524, 1.357, 11.818], [3.528, 4.309, 17.272], [1.947, 9.237, 15.45], [10.295, 0.332, 14.938], [10.391, 6.66, 15.171], [0.473, 2.137, 11.561], [8.599, 4.676, 14.671], [3.728, 5.531, 12.944], [0.152, 4.83, 17.161], [1.75, 7.342, 13.157], [9.674, 6.954, 12.336], [5.108, 3.971, 11.777], [3.714, 0.132, 14.923], [4.21, 6.289, 15.307]]}, "notes_on_the_results": {"known_limit": "Where our DFT code holds a lanthanide's 4f shell in the core, it uses pslibrary's PAW files with an added f projector. That projector was set by agreement with VASP, so a repeat in VASP isn't wholly independent. "}, "run_times": ["melt and quench of 2 cells with the learned potential PET-MAD, 64 runs (161 atoms): 1,930 to 5,712 s each on 4 vCPUs (AMD EPYC, Intel Xeon).", "r²SCAN relaxation in our DFT code, 128 runs (161 atoms): 146 to 1,354 s each on 16 vCPUs (AMD EPYC, Intel Xeon).", "HSE06 single point in our DFT code, 4 runs (161 atoms): 535 to 1,103 s each on 16 vCPUs (AMD EPYC, Intel Xeon)."]}